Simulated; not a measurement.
{"formula": "YZn", "space_group": "Cmcm", "property": "optical response and colour of a metal", "method": {"name": "r²SCAN", "program": "dft", "known_error": "In our tests on 21 metals, its reflectance near 633 nm missed the measured one by 4 percentage points in the median, but by 19 to 28 in copper, TiN and AuAl₂, and in an earlier test by 38 in VN."}, "notes": ["The spectrum is that of independent particles, without local fields or spin–orbit coupling. The free electrons' damping isn't calculated, but taken as 0.1 eV. The transitions between bands are smeared by 0.1 eV, and their lifetimes, which would smooth peaks and dips, are left out.", "A reflectance is a flat surface's at normal incidence, and the colour is that of its mirror reflection in daylight. They and ε are means over polarisations. The film is free-standing and has that mean ε, and the sunlight is AM1.5G. The sphere is far smaller than the wavelength, and a value for a range is a mean over photon energy.", "These are the figures of the magnetic order that is given, and can change much with that order. The plasma energy and colour can be far off if the moments are false.", "The lowest plasmon is taken as the first energy at which ε₁ rises through zero with an ε₂ under 2, or under 5 if that zero is sharp. The strongest peak of energy loss can lie far higher. Over 8 eV ε₁ often grazes zero, so the plasmon can be many eV wide, and another zero could have counted. Its energy hasn't been tested against measurement."], "caution": "The crystal's structure or ground state is in some doubt; see the notes after the results.", "structure": {"cell": {"a": 3.761, "b": 11.31, "c": 4.409}, "sites": [["Y", "4c", 0, 0.1488, 0.25], ["Zn", "4c", 0, 0.432, 0.25]], "relaxed_in": "r²SCAN", "starting_structure": "a calculated one from the Alexandria database"}, "values": {"unscreened_plasma_energy_of_free_electrons_eV": 3.77, "least_unscreened_plasma_energy_over_polarisations_eV": 2.92, "polarisation_of_plasmon_and_onset": "along a", "lowest_plasmon_eV": 12.72, "interband_onset_eV": null, "reflectance_percent": {"450 nm": 38, "550 nm": 58, "633 nm": 61, "650 nm": 60}, "permittivity_at_633_nm": {"ε1": -7.7, "ε2": 14}, "interband_ε2": {"0.5 eV": 48, "0.75 eV": 35, "1 eV": 33, "1.25 eV": 28, "1.5 eV": 18, "2 eV": 13, "3 eV": 5.8, "5 eV": 7.8}, "plasmonic_quality_−ε1/ε2_at_633_nm": 0.56, "colour_CIELAB": {"L*": 80, "a*": -4, "b*": 19, "C*": 19}, "sunlight_absorbed_by_an_opaque_piece_percent": 42, "daylight_through_a_10_nm_film_percent": 40, "width_of_hyperbolic_range_eV": 0.0, "absorption_of_a_small_sphere_in_water_um2_per_um3": {"400 to 700 nm": 30, "700 to 1350 nm": 6.5}, "mean_interband_ε2_from_800_to_2500_nm": 31}, "ground_state": {"method": "r²SCAN", "program": "dft", "energy_above_hull_meV_per_atom": 31, "magnetic_order": "ferromagnetic", "kind_of_order_is_decided_in_this_method": false}, "notes_on_the_results": {"notes": ["The free electrons' plasma energy is 3.77 eV (4.5 along a, 2.9 along b and 3.7 along c). The plasmon is given for light polarised along a, where the crystal conducts best. That polarisation's ε₁ first rises through zero at 3.92 eV, but with an ε₂ of 5.1 that is too damped to count as a plasmon. The lowest zero that is sharp, or has little loss, is the plasmon at 12.72 eV.", "Up to 8 eV, the mean ε₂ of the transitions between bands has a local peak of 8.4 at 4.8 eV. For light polarised along a, the ε₂ of the transitions between bands is already over 1 at 0.3 eV, the lowest energy that is looked at, so no onset is given. A clear window, in which it stays under 1 just above the plasmon, is looked for only where the plasmon lies under 5 eV.", "At 633 nm, by axis, ε is −12 + 17i along a, −9.3 + 12i along b and −2.1 + 12i along c. Depending on the polarisation, it reflects 67% along a, 65% along b and 49% along c, a contrast of 18 points.", "Between 0.5 and 5 eV, a small sphere of it in water absorbs with its most prominent peak at 2.63 eV, where its cross-section for each volume is 46 μm² per μm³ and ε is −2.0 + 4.4i for the polarisation that absorbs most. By 5 eV that cross-section has risen further, to 59. The sphere's plasmon needs ε₁ near −3.5 and a small ε₂.", "From 2.64 eV to 3.92 eV, ε₁ is negative for one polarisation and positive for another, and that is the widest of several such stretches. But to count as hyperbolic it has to be larger in size than ε₂ in both, and no such range is 0.05 eV wide. Within that stretch it comes nearest at 2.98 eV, where ε is −1.7 + 5.4i along a, 1.3 + 4.9i along b and 2.1 + 7.0i along c.", "The remaining notes are on the crystal's structure and ground state.", "The crystal lies 31 meV per atom above another structure of this formula, a measured one (COD 1541248) in space group Pm-3m.", "The magnetic order is undecided, since a rougher run with opposed spins, which are slight within the atomic spheres, ended near or below parallel spins and wasn't followed up. DFT often gives a metal weak moments that the real one lacks, so this one's may not be real."]}, "run_times": {"this_property": ["r²SCAN single point with independent-particle optics (4 atoms, 2,160 k-points, 1,080-point k-mesh for the optics, 63 bands, k·p interpolation between the k-points, spin-polarised): 62 s on 16 vCPUs (Intel Xeon)."]}}